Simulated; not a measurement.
{"formula": "Sr3Fe2O5", "space_group": "Immm", "property": "infrared spectrum", "method": {"name": "r²SCAN+U (U = 2.5 eV on Fe), from the harmonic vibrations at Γ and the Born charges, with those charges from Berry phases, and with the electronic permittivity in HSE06", "program": "dft", "known_error": "In our tests of r²SCAN on 200 measured infrared and Raman lines of 41 crystals, half of the frequencies were within 1.6% and nine in ten within 7%, soft ones worst, but no intensity was compared with a measurement; none of those tests was on a magnet."}, "notes": ["By symmetry, the optical modes are 4Ag + 4B2g + 4B3g, seen in Raman spectra alone; and 5B1u + 5B2u + 5B3u, seen in infrared spectra alone.", "The magnetic order has less symmetry than the atoms, and the modes are averaged over its domains, so any splitting that it causes is left out.", "The lines are at their harmonic, transverse frequencies. Stability away from Γ wasn't calculated. Intensities are areas, averaged over directions and for a mole of the formula as it's written. A relative one has the largest as 100, and is null where symmetry forbids the line. Brackets give the direction of the field that is absorbed. Only the main shares of the kinetic energy are given. A line with no motion named may still stretch bonds.", "The remaining notes are on the crystal's structure and ground state.", "In our tests on oxides, the gap in r²SCAN with a U missed measured ones by 0.5 eV on average, and was about as often too wide as too narrow.", "r²SCAN+U can choose the wrong magnetic order, or give one to a crystal that really has none."], "caution": "Some of these results are doubtful; see the notes after them.", "values": {"infrared_active_lines": 15, "strongest_line_cm-1": 318, "its_intensity_km_per_mol": 1715, "total_intensity_km_per_mol": 6296, "highest_polar_longitudinal_frequency_cm-1": 651, "lines": [{"frequency_cm-1": 82, "symmetry": "B2g", "relative_intensity": null, "raman_active": true, "kinetic_energy": "Sr 59%, Fe 23%, O 18%"}, {"frequency_cm-1": 85, "symmetry": "B3u (∥ a)", "relative_intensity": 0, "raman_active": false, "kinetic_energy": "Sr 76%, O 24%"}, {"frequency_cm-1": 110, "symmetry": "B3g", "relative_intensity": null, "raman_active": true, "kinetic_energy": "Sr 75%, Fe 19%"}, {"frequency_cm-1": 111, "symmetry": "B2u (∥ b)", "relative_intensity": 0, "raman_active": false, "kinetic_energy": "Sr 96%"}, {"frequency_cm-1": 117, "symmetry": "B3u (∥ a)", "relative_intensity": 3, "raman_active": false, "kinetic_energy": "O 89%"}, {"frequency_cm-1": 159, "symmetry": "B3u (∥ a)", "relative_intensity": 13, "raman_active": false, "kinetic_energy": "Sr 35%, Fe 34%, O 31%"}, {"frequency_cm-1": 160, "symmetry": "B1u (∥ c)", "relative_intensity": 0, "raman_active": false, "kinetic_energy": "Sr 96%"}, {"frequency_cm-1": 162, "symmetry": "B2g", "relative_intensity": null, "raman_active": true, "kinetic_energy": "Sr 40%, Fe 39%, O 21%"}, {"frequency_cm-1": 175, "symmetry": "Ag", "relative_intensity": null, "raman_active": true, "kinetic_energy": "Sr 83%"}, {"frequency_cm-1": 177, "symmetry": "B3u (∥ a)", "relative_intensity": 14, "raman_active": false, "kinetic_energy": "O 72%, Sr 21%"}, {"frequency_cm-1": 177, "symmetry": "B2u (∥ b)", "relative_intensity": 14, "raman_active": false, "kinetic_energy": "Sr 44%, Fe 40%, O 16%"}, {"frequency_cm-1": 179, "symmetry": "B2g", "relative_intensity": null, "raman_active": true, "kinetic_energy": "O 97%"}, {"frequency_cm-1": 179, "symmetry": "B3g", "relative_intensity": null, "raman_active": true, "kinetic_energy": "Fe 60%, Sr 25%"}, {"frequency_cm-1": 199, "symmetry": "B1u (∥ c)", "relative_intensity": 14, "raman_active": false, "kinetic_energy": "Fe 43%, Sr 41%, O 16%"}, {"frequency_cm-1": 229, "symmetry": "Ag", "relative_intensity": null, "raman_active": true, "kinetic_energy": "Fe 75%, Sr 15%"}, {"frequency_cm-1": 268, "symmetry": "B2g", "relative_intensity": null, "raman_active": true, "kinetic_energy": "O 64%, Fe 35%"}, {"frequency_cm-1": 278, "symmetry": "B2u (∥ b)", "relative_intensity": 69, "raman_active": false, "kinetic_energy": "O 80%, Fe 18%"}, {"frequency_cm-1": 281, "symmetry": "B3u (∥ a)", "relative_intensity": 36, "raman_active": false, "kinetic_energy": "O 66%, Fe 33%"}, {"frequency_cm-1": 294, "symmetry": "B3g", "relative_intensity": null, "raman_active": true, "kinetic_energy": "O 89%"}, {"frequency_cm-1": 318, "symmetry": "B1u (∥ c)", "relative_intensity": 100, "raman_active": false, "kinetic_energy": "O 71%, Fe 28%", "motion": "stretches Fe–O"}, {"frequency_cm-1": 323, "symmetry": "B2u (∥ b)", "relative_intensity": 17, "raman_active": false, "kinetic_energy": "O 93%"}, {"frequency_cm-1": 423, "symmetry": "Ag", "relative_intensity": null, "raman_active": true, "kinetic_energy": "O 96%"}, {"frequency_cm-1": 468, "symmetry": "B1u (∥ c)", "relative_intensity": 31, "raman_active": false, "kinetic_energy": "O 96%", "motion": "stretches Fe–O"}, {"frequency_cm-1": 513, "symmetry": "Ag", "relative_intensity": null, "raman_active": true, "kinetic_energy": "O 85%", "motion": "stretches Fe–O"}, {"frequency_cm-1": 538, "symmetry": "B3g", "relative_intensity": null, "raman_active": true, "kinetic_energy": "O 90%", "motion": "stretches Fe–O"}, {"frequency_cm-1": 545, "symmetry": "B2u (∥ b)", "relative_intensity": 52, "raman_active": false, "kinetic_energy": "O 91%", "motion": "stretches Fe–O"}, {"frequency_cm-1": 567, "symmetry": "B1u (∥ c)", "relative_intensity": 3, "raman_active": false, "kinetic_energy": "O 95%", "motion": "stretches Fe–O"}]}, "structure": {"cell": {"a": 3.502, "b": 3.971, "c": 20.945}, "sites": [["Sr", "2a", 0, 0, 0], ["Sr", "4i", 0, 0, 0.1878], ["Fe", "4i", 0, 0, 0.4036], ["O", "2c", 0.5, 0.5, 0], ["O", "4i", 0, 0, 0.3073], ["O", "4j", 0.5, 0, 0.0955]], "relaxed_in": "r²SCAN+U (U = 2.5 eV on Fe)", "starting_structure": "a calculated one from the Materials Project"}, "ground_state": {"method": "r²SCAN+U", "program": "dft", "energy_above_hull_meV_per_atom": 15, "magnetic_order": "antiferromagnetic"}, "notes_on_the_results": {"notes": ["The field's k-mesh was a little too coarse. So HSE06's response is corrected by half of the change that PBEsol+U shows from that mesh to a converged one, since HSE06's electronic permittivity changed by about that share in our tests. Uncorrected, the mean electronic permittivity is 4.34. In our tests HSE06's electronic permittivity was 5% below the measured one in MnO, and 7 to 25% below PBEsol+U's in four oxides.", "The Born charges, as means over directions and each element's atoms, are 2.48 for Sr, 2.00 for Fe and −2.29 for O.", "The remaining notes are on the crystal's structure and ground state.", "The lowest calculated mixture of competing phases rests on the fitted energy of Fe, with which that metal's compounds are usually off by 0.1 eV for each of its atoms, and seldom by over 0.3. Alloys and other metal-rich compounds of Fe are left out in r²SCAN+U, and one of them might lower the mixture."]}, "run_times": {"this_property": ["r²SCAN+U finite-difference Γ-point phonons with their ground state (20 atoms, 60 k-points, spin-polarised): 28 min on 16 vCPUs (Intel Xeon).", "r²SCAN+U single point with Berry-phase polarisation, 14 runs (20 atoms, 6×6×6 k-mesh, spin-polarised): 2.8 to 7.0 min each on 16 vCPUs, summing to 59 min.", "r²SCAN+U single point with Berry-phase polarisation, 3 runs (20 atoms, 6×6×6 k-mesh, spin-polarised): 32 to 36 s each on one H100 GPU, summing to 1.7 min.", "HSE06 single point (20 atoms, 24 k-points, spin-polarised): 3.0 min on 16 vCPUs (AMD EPYC).", "HSE06 DFPT permittivity and Born charges with their ground state (20 atoms, 24 k-points, spin-polarised): 22 min on 32 vCPUs (AMD EPYC).", "PBEsol+U single point, 4 runs (20 atoms, spin-polarised): from 8 s (20 k-points, light settings) to 21 s (40 k-points) on 4 vCPUs, summing to 52 s.", "PBEsol+U single point (20 atoms, 162 k-points, spin-polarised): 13 s on 16 vCPUs (AMD EPYC).", "PBEsol+U search for the lowest filling of the orbitals, 2 runs (20 atoms, 10 k-points, spin-polarised, light settings): 5 to 7 s each on 4 vCPUs.", "PBEsol+U single point with band energies (20 atoms, 162 k-points, bands at 92 k-points, spin-polarised): 4 s on one H100 GPU.", "PBEsol+U single point with band energies (20 atoms, 162 k-points, bands at 70 k-points, spin-polarised): 40 s on 4 vCPUs (AMD EPYC 9R45).", "PBEsol+U single point with band energies (20 atoms, 162 k-points, bands at 34 k-points, spin-polarised): 13 s on 16 vCPUs (AMD EPYC).", "PBEsol+U DFPT permittivity and Born charges with their ground state (20 atoms, 24 k-points, spin-polarised): 2.3 min on 16 vCPUs (Intel Xeon).", "PBEsol+U DFPT permittivity and Born charges with their ground state (20 atoms, 108 k-points, 960-point k-mesh for the field's response in a reduced basis, spin-polarised): 7.8 min on 32 vCPUs (AMD EPYC).", "Together these used 41 vCPU-hours and 1.8 min of an H100."]}}